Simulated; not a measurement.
{"formula": "AgCu2SbS4", "space_group": "I-42m", "property": "point defect", "of": {"defect": "Ag vacancy"}, "method": {"name": "r²SCAN supercell at one k-point, searched from several starting structures in PBEsol, corrected for its size, and set against HSE06's band edges", "program": "VASP 6.6.1, with our DFT code for the band edges and the permittivity, and pydefect 0.10.1 for the correction", "known_error": "This sort of defect wasn't checked systematically, but donors' levels deeper than 0.1 eV were 0.4 eV from measured ones on average, and anion vacancies' 0.6 eV; formation energies were 0.5 eV off for Schottky and Frenkel pairs, nearly all in halides, and a like calculation of neutral oxygen vacancies was 0.8 eV off; those tests had no host whose gap r²SCAN closes."}, "notes": ["The values leave out spin–orbit coupling.", "The remaining notes are on the crystal's structure and ground state.", "r²SCAN puts Cu's and Ag's filled d levels too high, so such a compound's gap is typically 0.6 to 1.1 eV too narrow, and can close."], "caution": "Some of these results are doubtful; see the notes after them.", "structure": {"cell": {"a": 5.579, "c": 10.71}, "sites": [["Ag", "2a", 0, 0, 0], ["Cu", "4d", 0, 0.5, 0.25], ["Sb", "2b", 0, 0, 0.5], ["S", "8i", 0.2402, 0.2402, 0.3603]], "relaxed_in": "r²SCAN", "starting_structure": "a calculated one from the Alexandria database"}, "values": {"host_band_gap_eV": 0.71, "stable_charges": [0, -1], "further_charges_may_be_stable": true, "transition_levels": [{"charges": "0/-1", "above_valence_band_eV": null, "below_conduction_band_eV": null}], "formation_energy_with_fermi_level_at_valence_band_top_eV": {"0": null, "-1": 0.76}, "formation_energy_with_fermi_level_in_mid_gap_eV": 0.41, "growth_for_these_energies": {"favours_the_defect": "most", "chemical_potentials_from_elements_at_0_K_eV": {"Ag": -0.22}, "in_equilibrium_with": ["the phases into which the crystal would decompose, in its place", "solid AgS₂ (structure by analogy)", "solid Ag₃SbS₃ from the Materials Project", "solid Cu₉Sb₄S₁₂ (structure by analogy)", "solid CuS from our own calculations"]}}, "ground_state": {"method": "r²SCAN", "program": "our DFT code", "energy_above_hull_meV_per_atom": 18, "magnetic_order": "none"}, "notes_on_the_results": {"notes": ["Charges from +1 to −1 were calculated, in a supercell of 48 atoms whose images lie 10.3 Å apart. There, at one mean-value k-point, away from Γ, VASP relaxed six defect structures with PBEsol, and then, with r²SCAN, the best at each charge that the defect held. A relaxation stops, often at its first step in the second functional, once it is predicted to gain under 4 meV more in the first or 8 meV in the second, and that gain is counted. One that runs out of steps may have up to 50 meV left. The size correction (after Kumagai and Oba) uses a static permittivity of 14.9 to 19.5 by axis, from our DFT code's perturbation theory with r²SCAN. That functional gives this crystal next to no gap, so the permittivity is a rough one, from a coarse k-mesh that avoids the points of high symmetry.", "Aligned by the mean electrostatic potential, HSE06's valence-band top lies 0.56 eV below r²SCAN's, and its conduction-band bottom 0.14 eV above r²SCAN's, whose gap is 0.00 eV with the supercell's settings. Since its bands meet or nearly do, r²SCAN's edges needn't be the same states as HSE06's, so whatever rests on them is rough. Unless it is said below, a deep level stays put while those edges move, so its depth changes by that edge's shift.", "The level (0/−1) isn't settled: at a charge of 0, not every starting structure settled in the search for a distortion that traps its hole. It isn't known whether the defect can turn positive.", "At a charge of −1, its 4 nearest S (at first 2.54 Å away) move about 0.15 Å inwards.", "These energies put the crystal 18 meV per atom above its competing phases of other formulas, which is within the functional's error, so it is taken as level with them, which narrows the chemical potentials' range or fixes them.", "These further numbers aren't settled. With a calculated band mass of 0.33 free-electron masses, a hydrogen-like model would bind the hole at a charge of 0 by roughly 0.017 eV.", "These numbers aren't settled, and are only for information. With the Fermi level at the valence-band top, the formation energy came out at 0.74 eV or less at a charge of 0. A bound isn't a run's energy, but that of the next charge with a weakly bound carrier added.", "With so narrow a gap in r²SCAN the bands are far from parabolic, so the band mass is rough, and so is a shallow level's depth."]}, "run_times": {"this_property": ["Our DFT code, r²SCAN single point (8 atoms, 75 k-points): 9 s on 4 vCPUs (AMD EPYC).", "Our DFT code, HSE06 single point with band energies, 2 runs (8 atoms, 5×5×5 k-mesh): 37 s (bands at 2 k-points) and 1.8 min (bands at 3 k-points) on 16 vCPUs (AMD EPYC).", "Our DFT code, HSE06 single point (8 atoms, 5×5×5 k-mesh): 39 s on 16 vCPUs (AMD EPYC).", "Our DFT code, r²SCAN single point with band energies (8 atoms, 147 k-points, bands at 4 k-points): 6 s on 4 vCPUs (AMD EPYC 9R45).", "Our DFT code, r²SCAN DFPT permittivity and Born charges with their ground state (8 atoms, 75 k-points): 9.4 min on 4 vCPUs (Intel Xeon 6975P-C).", "Our DFT code, r²SCAN DFPT Γ-point phonons with their ground state (8 atoms, 75 k-points): 47 min on 4 vCPUs (Intel Xeon Platinum 8259CL).", "pydefect, finite-size charge corrections, 5 runs: 2 to 3 s each on 4 vCPUs, summing to 12 s.", "Its runs, timed or not, include those on the perfect crystal, and any on an element, but not those behind its hull of competing phases."]}}